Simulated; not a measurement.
{"formula": "Mn2AgAu9", "space_group": "P4/mmm", "property": "Mössbauer parameters", "of": {"nucleus": "197Au"}, "method": {"name": "r²SCAN", "program": "dft", "known_error": "Those of linear gold(I) were 11 to 38% too small, and those of square-planar gold(III) up to 1.9 mm/s off, most of all where the measured one is near zero. These runs use the DFT code's usual PAW data, as the ground state did."}, "notes": ["The hyperfine field rests on the calculated magnetic order, leaves out its orbital and dipolar parts, which can be as large, and isn't given as a value. It has hardly been tested at this nucleus, and may be several times off.", "Spin–orbit coupling is left out, which can move the gradients at and beside Au. In our tests it moved some heavy elements' by next to nothing, and Bi's in Bi₂Se₃ by over half.", "The gradients are those of the magnetic state, whose order, uneven filling of the orbitals or slight distortion can give a site a gradient or an asymmetry that the structure's symmetry forbids.", "A range runs over a site's atoms, which the magnetic state makes differ.", "The remaining notes are on the crystal's structure and ground state.", "r²SCAN can give a metal moments that are too large, or that the real one lacks, and can choose the wrong order."], "caution": "Some of these results are doubtful; see the notes after them.", "values": {"sites": {"Au1": {"isomer_shift_mm_per_s": null, "quadrupole_splitting_mm_per_s": -0.31, "Vzz_1e21_V_per_m2": -2.92, "asymmetry": 0.04, "Vzz_axis": "along c", "contact_hyperfine_field_T": null}, "Au2": {"isomer_shift_mm_per_s": null, "quadrupole_splitting_mm_per_s": {"from": -0.71, "to": -0.56}, "Vzz_1e21_V_per_m2": {"from": -6.73, "to": -5.28}, "asymmetry": {"from": 0.06, "to": 0.11}, "Vzz_axis": "at right angles to c", "contact_hyperfine_field_T": null}, "Au3": {"isomer_shift_mm_per_s": null, "quadrupole_splitting_mm_per_s": -0.6, "Vzz_1e21_V_per_m2": -5.64, "asymmetry": 0.21, "Vzz_axis": "along c", "contact_hyperfine_field_T": null}, "Au4": {"isomer_shift_mm_per_s": null, "quadrupole_splitting_mm_per_s": {"from": -0.59, "to": -0.51}, "Vzz_1e21_V_per_m2": {"from": -5.55, "to": -4.84}, "asymmetry": {"from": 0.07, "to": 0.18}, "Vzz_axis": "at right angles to c", "contact_hyperfine_field_T": null}}}, "structure": {"cell": {"a": 4.102, "c": 12.254}, "sites": [["Mn", "2g", 0, 0, 0.3329], ["Ag", "1a", 0, 0, 0], ["Au", "1c", 0.5, 0.5, 0], ["Au", "2e", 0, 0.5, 0.5], ["Au", "2h", 0.5, 0.5, 0.335], ["Au", "4i", 0, 0.5, 0.1706]], "relaxed_in": "r²SCAN", "starting_structure": "a calculated one from the Alexandria database"}, "ground_state": {"method": "r²SCAN", "program": "dft", "energy_above_hull_meV_per_atom": 26, "magnetic_order": "antiferromagnetic"}, "notes_on_the_results": {"notes": ["The parameters are for atoms at rest. Velocities are for the γ ray of 77.3 keV. The splitting has the sign of eQVzz, for the ground level's tabulated quadrupole moment Q of +547 mb (Stone, IAEA, INDC(NDS)-0833, 2021). A site's number counts its element's sites in the structure's order.", "At Au1 the isomer shift comes out as −0.03 mm/s.", "At Au1, a coarser mesh of k-points changes the quadrupole splitting by 0.06 mm/s.", "At Au1 the calculation gives a contact hyperfine field of zero.", "At Au2 the isomer shift comes out as +1.07 to +1.09 mm/s.", "At Au2 the calculation gives a contact hyperfine field of size 0.0 to 81.5 T.", "At Au3 the isomer shift comes out as +0.93 mm/s.", "At Au3 the calculation gives a contact hyperfine field of zero.", "At Au4 the isomer shift comes out as +0.49 to +0.59 mm/s.", "At Au4 the calculation gives a contact hyperfine field of size 0.0 to 46.9 T.", "By Löwdin's projections in the DFT code, Au2's d orbitals hold 9.75 electrons, and dxy + dx²−y² − (dxz + dyz)/2 − dz² is 0.00, with z along the axis of Vzz; Au3's d orbitals hold 9.74 electrons, and dxy + dx²−y² − (dxz + dyz)/2 − dz² is 0.00, with z along the axis of Vzz; Au4's d orbitals hold 9.76 electrons, and dxy + dx²−y² − (dxz + dyz)/2 − dz² is 0.00, with z along the axis of Vzz. These counts move charge from anions to cations, so they compare only between sites with like neighbours, and to about 0.03 electron. A positive imbalance makes Vzz more positive, but uneven p orbitals, which aren't counted, often outweigh it.", "The isomer shift is against a source in Pt, from the density at the nucleus by a straight line that is fitted to the measured shifts of 12 sites. It misses those by nearly a fifth of their range, so the shift isn't given as a value.", "The remaining notes are on the crystal's structure and ground state.", "In its magnetic order, a distortion strains the crystal by up to 0.4%, which is averaged out in the structure that is given."]}, "run_times": {"this_property": ["r²SCAN single point with electric field gradients (24 atoms, 480 k-points, spin-polarised): 3.9 min on 16 vCPUs (Intel Xeon).", "r²SCAN single point with electric field gradients on a coarser k-mesh as a check (24 atoms, 216 k-points, spin-polarised): 4.2 min on 16 vCPUs (Intel Xeon).", "r²SCAN single point (24 atoms, 216 k-points, spin-polarised): 2.4 min on 16 vCPUs (Intel Xeon).", "Together these used 2.8 vCPU-hours."]}}